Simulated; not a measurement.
{"formula": "Sr2Ca3Sn4", "space_group": "P2_1/c", "property": "Bader charges", "method": {"name": "r²SCAN, with Bader's analysis of the density", "program": "our DFT code", "known_error": "In our tests on over 100 crystals, our DFT code's and VASP's mean charges of an element differed by 0.01 e in the median, and by about 0.3 e at most, in perchlorates, where our DFT code's match a calculation with all the electrons."}, "notes": ["Sites are numbered by element in the order of the structure's list, and are given only where an element's atoms differ by 0.05 e or more.", "A Bader charge is not an oxidation state: in a salt it's usually smaller, and in an alloy it also counts how the atoms share the space.", "Our own script averages the atoms' charges, and gives any maximum of the density on a bond between two like atoms of a non-metal or metalloid to those atoms.", "Electrons between the atoms, as in an electride, count as an atom's unless the density has a maximum there.", "The values leave out spin–orbit coupling."], "values": {"mean_charges_e": {"Sr": 1.36, "Ca": 1.35, "Sn": -1.69}, "charges_of_unlike_sites_e": {"Sn1": -1.73, "Sn2": -1.65}, "mean_basin_volumes_Å3": {"Sr": 22.7, "Ca": 16.1, "Sn": 50.3}}, "structure": {"cell": {"a": 8.722, "b": 8.579, "c": 8.244, "beta": 106.97}, "sites": [["Sr", "4e", 0.303, 0.175, 0.4282], ["Ca", "2a", 0, 0, 0], ["Ca", "4e", 0.2511, 0.6759, 0.2513], ["Sn", "4e", 0.0016, 0.1214, 0.6219], ["Sn", "4e", 0.4255, 0.5318, 0.6336]], "relaxed_in": "r²SCAN", "starting_structure": "a calculated one from the Alexandria database"}, "ground_state": {"method": "r²SCAN", "program": "our DFT code", "energy_above_hull_meV_per_atom": 12, "magnetic_order": "none"}, "run_times": {"this_property": ["Our DFT code, r²SCAN single point with Bader charges (18 atoms, 144 k-points): 35 s on 16 vCPUs (AMD EPYC)."]}}